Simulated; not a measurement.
{"formula": "BaMg5As4", "space_group": "P-3m1", "property": "dielectric response", "method": {"name": "r²SCAN perturbation theory, at 0 K", "program": "dft", "known_error": "In our tests against measurements, in r²SCAN, electronic permittivities of main-group and closed-shell compounds were typically 4% too high (65 crystals), and static ones under 20 were 4% off (85, mostly measured at room temperature)."}, "notes": ["In our tests on crystals that have gaps under 1.5 eV and no Pb or Bi, the electronic permittivity was up to 40% off.", "The indices and the reflectance, at normal incidence, hold well below the gap and above the vibrations, and the polarisability is by Clausius and Mossotti's relation. A single permittivity is a mean over directions, and the single index and the reflectance follow from the mean electronic permittivity. The principal indices are listed lowest first, and the birefringence is their spread.", "Tensors have x along a and y in the plane of a and b, and a Born tensor is that of the atom at its site's listed position, with a row for each direction of the field. An element's sites are numbered in the structure's order.", "The listed frequencies are harmonic, at Γ and transverse, with each degenerate set given once. Stability away from Γ wasn't calculated.", "The remaining notes are on the crystal's structure and ground state.", "The gap in r²SCAN is typically 20 to 30% too narrow, by our tests."], "caution": "Some of these results are doubtful; see the notes after them.", "values": {"static_permittivity": 19.6, "electronic_permittivity": 8.5, "ionic_permittivity": 11.1, "refractive_index": 2.92, "principal_refractive_indices": [2.872, 2.872, 2.999], "birefringence": 0.127, "reflectance_below_the_gap": 0.239, "electronic_polarisability_Å3_per_formula_unit": 40.9, "static_permittivity_tensor": [[19.5, 0, 0], [0, 19.5, 0], [0, 0, 19.7]], "electronic_permittivity_tensor": [[8.25, 0, 0], [0, 8.25, 0], [0, 0, 8.99]], "born_charges_e": [{"site": "Ba", "mean": 2.78, "tensor": [[2.36, 0, 0], [0, 2.36, 0], [0, 0, 3.62]]}, {"site": "Mg1", "mean": 2.69, "tensor": [[2.83, 0, 0], [0, 2.83, 0], [0, 0, 2.41]]}, {"site": "Mg2", "mean": 1.6, "tensor": [[1.67, 0, 0], [0, 1.67, 0], [0, 0, 1.47]]}, {"site": "Mg3", "mean": 1.88, "tensor": [[1.88, 0, 0], [0, 1.88, 0], [0, 0, 1.89]]}, {"site": "As1", "mean": -3.08, "tensor": [[-3.21, 0, 0], [0, -3.21, 0], [0, 0, -2.83]]}, {"site": "As2", "mean": -3.14, "tensor": [[-2.93, 0, 0], [0, -2.93, 0], [0, 0, -3.55]]}], "infrared_active_frequencies_cm-1": [65, 101, 107, 127, 154, 202, 254, 260, 274, 277], "permittivity_that_each_adds": [0.05, 3.4, 1.14, 2.22, 1.51, 0.69, 1.73, 0.07, 0.11, 0.14], "other_optical_frequencies_cm-1": [60, 103, 107, 167, 245, 253, 275, 291], "highest_polar_longitudinal_frequency_cm-1": 303}, "structure": {"cell": {"a": 4.373, "c": 14.499}, "sites": [["Ba", "1a", 0, 0, 0], ["Mg", "1b", 0, 0, 0.5], ["Mg", "2d", "1/3", "2/3", 0.2051], ["Mg", "2d", "1/3", "2/3", 0.6627], ["As", "2d", "1/3", "2/3", 0.3931], ["As", "2d", "1/3", "2/3", 0.8507]], "relaxed_in": "r²SCAN", "starting_structure": "a calculated one, made by putting other elements into a structure from the Materials Project or the Crystallography Open Database and relaxing it with the learned potential PET-OMat"}, "ground_state": {"method": "r²SCAN", "program": "dft", "energy_above_hull_meV_per_atom": 27, "magnetic_order": "none"}, "notes_on_the_results": {"notes": ["The k-mesh may be coarse for the vibrations. It wasn't refined further, since a small error in their forces would change the static permittivity by under 4%.", "Of the 11.1 that the ions add to the mean permittivity, 3.40 comes from the vibration at 101 cm⁻¹ (kinetic energy 39% As, 32% Mg and 29% Ba), 2.22 from that at 127 cm⁻¹ (58% Mg and 40% As) and 1.73 from that at 254 cm⁻¹ (78% Mg and 22% As). The polar vibrations' mean frequency, weighted by what each adds and taken over inverse squares, is 127 cm⁻¹.", "The lowest optical vibration's kinetic energy is 77% As and 23% Mg, and the highest one's 78% Mg and 22% As.", "The structure's symmetry forbids piezoelectricity."]}, "run_times": {"this_property": ["r²SCAN DFPT Γ-point phonons, permittivity and Born charges with their ground state (10 atoms, 72 k-points, 300-point k-mesh for the density and further k-points of its own for the field's response): 47 s on 16 vCPUs (AMD EPYC)."]}}